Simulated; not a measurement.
{"formula": "KNaCuBr3", "space_group": "P2_1/m", "property": "effective masses", "method": {"name": "r²SCAN+rVV10 without spin–orbit coupling or phonons, as the bare bands' conductivity masses, averaged over each edge's carriers at 300 K", "program": "The DFT code and BoltzTraP2 26.3.1", "known_error": "We have no test on bands as narrow as its holes', whose masses depend strongly on the functional, and whose real carriers often hop as small polarons, while in our tests the electrons' masses of 12 semiconductors were 8% off HSE06's."}, "notes": ["A carrier's mass is the harmonic mean over directions.", "The distance to the next band is the least at one k-point, among the states within 0.1 eV of the edge.", "Values are capped at 50 mₑ. A heavier mass is only rough, and the interpolation's noise can make it far too light.", "The remaining notes are on the crystal's structure and ground state.", "r²SCAN binds monovalent Cu in halides too weakly against divalent Cu and the metal, by 0.3 to 0.5 eV for each Cu atom in our tests against measurement. So it makes the real CuCl, CuBr and CuI unstable, and halides with less Cu too stable.", "r²SCAN+rVV10 puts Cu's and Ag's filled d levels too high, so such a compound's gap is typically 1 to 2 eV too narrow, and can close."], "values": {"electron_mass_mₑ": 0.47, "electron_masses_by_direction_mₑ": {"along b": 0.36, "at 7° from [101]": 0.54, "at 5° from [10−1]": 0.57}, "electron_density_of_states_mass_mₑ": 0.46, "effective_density_of_conduction_states_at_300_K_per_cm3": 7.9e+18, "conduction_bottom_at": "Γ", "distance_to_the_next_conduction_band_eV": 1.65, "hole_mass_mₑ": 5.3, "hole_masses_by_direction_mₑ": {"along b": 1.8, "at 2° from c": "over 50", "at 2° from the normal to the bc plane": "over 50"}, "hole_density_of_states_mass_mₑ": 9.2, "effective_density_of_valence_states_at_300_K_per_cm3": 6.9e+20, "valence_top_at": "Γ", "distance_to_the_next_valence_band_eV": 0.07}, "structure": {"cell": {"a": 8.984, "b": 4.104, "c": 9.295, "beta": 104.58}, "sites": [["K", "2e", 0.1924, 0.25, 0.2259], ["Na", "2e", 0.656, 0.25, 0.1402], ["Cu", "2e", 0.0659, 0.25, 0.5789], ["Br", "2e", 0.1033, 0.25, 0.8503], ["Br", "2e", 0.5536, 0.25, 0.8206], ["Br", "2e", 0.7875, 0.25, 0.4739]], "relaxed_in": "r²SCAN+rVV10", "starting_structure": "a calculated one from the Alexandria database"}, "ground_state": {"method": "r²SCAN+rVV10", "program": "dft", "energy_above_hull_meV_per_atom": 28, "magnetic_order": "none"}, "notes_on_the_results": {"notes": ["Holes, whose edge lies at Γ: 1.79 mₑ along b, 220 at 2° from c and 2200 at 2° from the normal to the bc plane, with a harmonic mean of 5.31. Their density-of-states mass, with all bands and valleys, is 9.15 mₑ. At the edge's own wavevector, the next band lies 0.18 eV lower. Among the states within 0.1 eV of the edge, that vertical distance falls to about 0.07 eV."]}, "run_times": {"this_property": ["r²SCAN+rVV10 single point with band energies, 6 runs (12 atoms, 30 k-points): from 8 s (bands at 48 k-points) to 26 s (bands at 320 k-points) on 16 vCPUs (Intel Xeon), summing to 92 s.", "r²SCAN+rVV10 single point with band energies (12 atoms, 30 k-points, bands at 1 k-point): 13 s on 4 vCPUs (Intel Xeon).", "BoltzTraP2, band interpolation and Boltzmann transport (12 atoms, 5 bands, 337 irreducible k-points): 14 s on 4 vCPUs (AMD EPYC).", "Together these used 26 vCPU-minutes."]}}